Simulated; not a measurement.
{"formula": "Sr2Mg6Ge3", "space_group": "P-62m", "property": "relaxed structure and formation energy", "method": {"name": "r²SCAN", "program": "dft", "known_error": "On alloys and other crystals with few anions or none in our tests, it missed measured formation enthalpies by 0.05 eV per atom and volumes by 1.5% on average. Its competing phases and elements may have used any of our builds. Put on one zero, their energies agreed within 0.13 meV per atom in nine of ten, but about one magnetic run in fifty ended in another state."}, "notes": ["A learned potential took the relaxation's first steps, and DFT finished it. No distortion of lower symmetry was looked for, except any that an order of spins or orbitals brings, so the crystal may be unstable against one.", "The hull is built from a list of measured and predicted phases of these elements, in the same method. Most of those were relaxed by a learned potential and then loosely by DFT, which in a few left the potential's cell as it was.", "The states at the Fermi level are averaged over about 0.1 eV.", "A label such as Mg1 counts that element's sites, in the structure's order.", "The formation energy is relative to fcc Sr (ferromagnetic in r²SCAN, unlike the real metal; the moments lower that metal by about 8 meV per Sr atom), hcp Mg and diamond Ge.", "Our list of phases has no other structure of this formula, so none was compared."], "structure": {"cell": {"a": 8.333, "c": 4.543}, "sites": [["Sr", "2c", "1/3", "2/3", 0], ["Mg", "3f", 0.2052, 0, 0], ["Mg", "3g", 0.7031, 0, 0.5], ["Ge", "3g", 0.3727, 0, 0.5]], "relaxed_in": "r²SCAN", "before_relaxation": {"source": "a calculated one from the Alexandria database", "space_group": "P-62m", "cell": {"a": 8.369, "c": 4.562}, "sites": [["Sr", "2c", "1/3", "2/3", 0], ["Mg", "3f", 0.2047, 0, 0], ["Mg", "3g", 0.7052, 0, 0.5], ["Ge", "3g", 0.3747, 0, 0.5]]}}, "values": {"formation_energy_eV_per_atom": -0.384, "energy_above_hull_meV_per_atom": 61, "cohesive_energy_eV_per_atom": 2.7, "band_gap_eV": 0.0, "states_at_fermi_level_per_eV_per_atom": 0.29, "unenhanced_sommerfeld_coefficient_mJ_per_K2_per_mol_of_atoms": 0.69, "density_g_per_cm3": 3.28, "volume_Å3_per_atom": 24.83, "magnetic_order": "none", "dimensions_of_bonding": 3, "is_polar": false, "nearest_neighbours_Å": {"Mg–Ge": 2.67, "Sr–Mg": 3.44}, "neighbours": {"Sr": "9 Mg (3 at 3.44 and 6 at 3.72 Å) and 6 Ge at 3.47 Å", "Mg1": "2 Ge at 2.67 Å (117° apart), 6 Mg (2 at 2.96 and 4 at 3.16 Å) and 2 Sr at 3.44 Å", "Mg2": "3 Ge (1 at 2.75 and 2 at 2.84 Å), 4 Mg at 3.16 Å and 4 Sr at 3.72 Å", "Ge": "5 Mg (2 at 2.67, 1 at 2.75 and 2 at 2.84 Å) and 4 Sr at 3.47 Å"}, "lowest_mixture_of_other_formulas": [{"formula": "SrMgGe", "space_group": "P4/nmm", "share_of_atoms": 0.545, "formation_energy_eV_per_atom": -0.64, "structure_is_by_analogy": true}, {"formula": "Mg2Ge", "space_group": "Fm-3m", "share_of_atoms": 0.273, "formation_energy_eV_per_atom": -0.351, "structure_is_from": "the Materials Project"}, {"formula": "Mg", "share_of_atoms": 0.182}], "energy_above_that_mixture_meV_per_atom": 61}, "notes_on_the_results": {"notes": ["No moments survive from a start with parallel spins.", "Its electrons could fill whole bands, but these overlap the next by at least 1.75 eV."]}, "run_times": {"relaxation_and_ground_state": ["The learned potential PET-MAD, first guess at the structure, which DFT may not use (11 atoms): 11 s on 4 vCPUs (Intel Xeon).", "r²SCAN single point, 4 runs (11 atoms): from 13 s (200 k-points, light settings) to 25 s (200 k-points, spin-polarised, light settings) on 4 vCPUs (AMD EPYC), summing to 70 s.", "r²SCAN relaxation (11 atoms, 200 k-points, 4 steps): 10 s on 16 vCPUs (AMD EPYC).", "r²SCAN single point with band energies (11 atoms, 225 k-points, bands at 98 k-points): 12 s on 16 vCPUs (AMD EPYC).", "Together these used 11 vCPU-minutes."]}}